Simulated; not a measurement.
{"formula": "Y6ZnSi2", "space_group": "Immm", "property": "electric field gradients and quadrupole couplings", "method": {"name": "r²SCAN", "program": "dft", "known_error": "In our tests on 74 crystals, 83 quadrupole couplings of various elements lay typically 10% from the measured ones, and within 25% four times in five, though small ones can be far off."}, "notes": ["The gradients are for atoms at rest. Vzz is the tensor's principal value of largest size. A coupling is the size of eQVzz/h, for the isotope's tabulated quadrupole moment Q (Stone, IAEA, INDC(NDS)-0833, 2021). A site's number counts its element's sites in the structure's order."], "caution": "Some of these results are doubtful; see the notes after them.", "values": {"sites": {"Y1": {"Vzz_1e21_V_per_m2": 3.11, "asymmetry": 0.09}, "Y2": {"Vzz_1e21_V_per_m2": -6.45, "asymmetry": 0.51}, "Y3": {"Vzz_1e21_V_per_m2": -4.7, "asymmetry": 0.87}, "Zn1": {"Vzz_1e21_V_per_m2": 2.15, "asymmetry": 0.21, "Vzz_axis": "along a (towards a neighbouring Si)", "isotope": "67Zn", "quadrupole_coupling_size_MHz": 6.35, "highest_NQR_line_MHz": 1.89}, "Zn2": {"Vzz_1e21_V_per_m2": -3.56, "asymmetry": 0.32, "Vzz_axis": "along c", "isotope": "67Zn", "quadrupole_coupling_size_MHz": 10.5, "highest_NQR_line_MHz": 3.09}, "Si1": {"Vzz_1e21_V_per_m2": 4.25, "asymmetry": 0.24}, "Si2": {"Vzz_1e21_V_per_m2": -2.19, "asymmetry": 0.46}}}, "structure": {"cell": {"a": 9.551, "b": 9.601, "c": 10.17}, "sites": [["Y", "8l", 0, 0.2985, 0.3248], ["Y", "8m", 0.1931, 0, 0.2498], ["Y", "8n", 0.1755, 0.2661, 0], ["Zn", "2a", 0, 0, 0], ["Zn", "2c", 0.5, 0.5, 0], ["Si", "4e", 0.3509, 0, 0], ["Si", "4j", 0.5, 0, 0.383]], "relaxed_in": "r²SCAN", "starting_structure": "a guess, made by putting other elements into a known structure and scaling its cell"}, "ground_state": {"method": "r²SCAN", "program": "dft", "energy_above_hull_meV_per_atom": 24, "magnetic_order": "none"}, "notes_on_the_results": {"notes": ["At Y1, Y2, Y3, Si1 and Si2, a coarser mesh of k-points may change the gradient by up to a quarter, or by 0.04 × 10²¹ V/m² where it is small.", "Where the asymmetry is near 1, Vzz's sign and axis say little."]}, "run_times": {"this_property": ["r²SCAN single point with electric field gradients, 2 runs (18 atoms): 15 s (192 k-points) and 25 s (500 k-points) on 16 vCPUs (AMD EPYC)."]}}